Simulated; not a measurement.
{"formula": "K3MnZr2Te6", "space_group": "C2/m", "property": "relaxed structure and formation energy", "method": {"name": "r²SCAN+rVV10", "program": "dft"}, "notes": ["A learned potential took the relaxation's first steps, and DFT finished it. No distortion of lower symmetry was looked for, except any that an order of spins or orbitals brings, so the crystal may be unstable against one.", "The values with spin–orbit coupling rest on a further run, with no atom moved and the spins started along c. All the others leave it out.", "The hull is built from a list of measured and predicted phases of these elements, in the same method. Most of those were relaxed by a learned potential and then loosely by DFT, which in a few left the potential's cell as it was.", "In our tests the cohesive energies of 22 transition metals missed by 0.4 eV per atom on average, and a compound carries its elements' errors in proportion.", "A label such as K1 counts that element's sites, in the structure's order.", "The formation energy is relative to bcc K, antiferromagnetic δ-Mn (lower in r²SCAN+rVV10 than its usual form), ω-Zr (lower in r²SCAN+rVV10 than its usual form) and trigonal Te.", "Our list of phases has no other structure of this formula, so none was compared.", "Its gap is called direct or indirect in the zone of the magnetic cell, which is twice as large as the crystal's primitive cell and folds its bands.", "r²SCAN+rVV10 can choose the wrong magnetic order, or give one to a crystal that really has none."], "caution": "Some of these results are doubtful; see the notes after them.", "values": {"formation_energy_eV_per_atom": -1.088, "energy_above_hull_meV_per_atom": 28, "cohesive_energy_eV_per_atom": 3.86, "band_gap_eV": 0.26, "gap_is_direct": false, "least_direct_gap_eV": 0.31, "density_g_per_cm3": 4.89, "volume_Å3_per_atom": 31.68, "magnetic_order": "antiferromagnetic", "kind_of_order_is_decided_in_this_method": true, "net_moment_μB_per_formula_unit": 0.0, "formation_energy_with_spin_orbit_eV_per_atom": -1.081, "band_gap_with_spin_orbit_eV": 0.26, "dimensions_of_bonding": 3, "is_polar": false, "nearest_neighbours_Å": {"Zr–Te": 2.89, "Mn–Te": 2.9, "K–Te": 3.39}, "neighbours": {"K1": "6 Te (2 at 3.39 and 4 at 3.49 Å) [KTe₆ octahedron, angles 75 to 105°]", "K2": "6 Te (2 at 3.41, 2 at 3.44 and 2 at 3.49 Å) [KTe₆ octahedron, angles 76 to 108°]", "Mn": "6 Te (4 at 2.90 and 2 at 3.01 Å) [MnTe₆ octahedron, angles 86 to 94°]", "Zr": "6 Te (2 at 2.89, 2 at 2.95 and 2 at 3.03 Å) [ZrTe₆ octahedron, angles 81 to 96°]", "Te1": "2 Zr at 2.89 Å, 1 Mn at 3.01 Å and 3 K (1 at 3.39 and 2 at 3.41 Å)", "Te2": "1 Mn at 2.90 Å, 2 Zr at 2.95 and 3.03 Å and 3 K (1 at 3.44 and 2 at 3.49 Å)"}, "shortest_distances_of_other_pairs_Å": {"Zr–Zr": 3.87}, "lowest_mixture_of_other_formulas": [{"formula": "K2Zr3Te6", "space_group": "C2/m", "share_of_atoms": 0.458, "formation_energy_eV_per_atom": -1.165, "structure_is_from": "Alexandria"}, {"formula": "K2ZrTe3", "space_group": "P2_1/m", "share_of_atoms": 0.25, "formation_energy_eV_per_atom": -1.216, "structure_is_from": "OQMD"}, {"formula": "K2Mn3Te4", "space_group": "Ibam", "share_of_atoms": 0.188, "formation_energy_eV_per_atom": -0.887, "structure_is_by_analogy": true}, {"formula": "K2MnTe2", "space_group": "Ibam", "share_of_atoms": 0.104, "formation_energy_eV_per_atom": -1.073, "structure_is_from": "the Materials Project"}], "energy_above_that_mixture_meV_per_atom": 28}, "structure": {"cell": {"a": 7.393, "b": 12.696, "c": 8.472, "beta": 107.03}, "sites": [["K", "2a", 0, 0, 0], ["K", "4g", 0, 0.3265, 0], ["Mn", "2d", 0, 0.5, 0.5], ["Zr", "4h", 0, 0.1524, 0.5], ["Te", "4i", 0.2407, 0, 0.7157], ["Te", "8j", 0.2283, 0.3333, 0.6934]], "relaxed_in": "r²SCAN+rVV10", "before_relaxation": {"source": "a calculated one from the Alexandria database", "space_group": "C2/m", "cell": {"a": 7.381, "b": 12.774, "c": 8.595, "beta": 106.63}, "sites": [["K", "2a", 0, 0, 0], ["K", "4g", 0, 0.3321, 0], ["Mn", "2d", 0, 0.5, 0.5], ["Zr", "4h", 0, 0.1661, 0.5], ["Te", "4i", 0.2359, 0, 0.6989], ["Te", "8j", 0.2309, 0.3348, 0.6977]]}}, "notes_on_the_results": {"notes": ["Through its 6 Te, Mn shares edges with 6 Zr. Through its 6 Te, Zr shares edges with 3 Mn and 3 Zr. That count leaves out K.", "Spin–orbit coupling changes the gap by at most a third, and on average narrows the direct gaps by under a third of the least one, so the bands are taken not to be inverted by it. Its band edges weren't searched for again with spin–orbit coupling, so its gap with that may be too wide.", "Calculated moments can open a gap as narrow as this crystal's in one that is really a metal, as r²SCAN's do in TaSe₂, though a real gap may also be wider."], "on_the_method": {"known_error": "On compounds with a large volume per atom in our tests, it missed measured formation enthalpies by 0.06 eV per atom and volumes by 1.7% on average. Its competing phases and elements may have used any of our builds. Put on one zero, their energies agreed within 0.13 meV per atom in nine of ten, but about one magnetic run in fifty ended in another state."}}, "run_times": {"relaxation_and_ground_state": ["The learned potential PET-OMat, first guess at the structure, which DFT may not use (12 atoms): 6 s on 4 vCPUs (AMD EPYC).", "r²SCAN+rVV10 single point (12 atoms, 24 k-points, spin-polarised): 25 s on 4 vCPUs (Intel Xeon).", "r²SCAN+rVV10 single point, 14 runs (spin-polarised): from 16 s (12 atoms, 120 k-points, light settings) to 85 s (24 atoms, 147 k-points) on 16 vCPUs (Intel Xeon), summing to 7.0 min.", "r²SCAN+rVV10 relaxation, 2 runs (spin-polarised): 37 s (24 atoms, 30 k-points, 5 steps) and 88 s (12 atoms, 100 k-points, 10 steps) on 16 vCPUs (Intel Xeon).", "r²SCAN+rVV10 single point with band energies, 3 runs (24 atoms, spin-polarised): from 53 s (16 k-points, bands at 13 k-points) to 2.1 min (147 k-points, bands at 77 k-points) on 16 vCPUs (Intel Xeon), summing to 5.0 min.", "r²SCAN+rVV10+SOC single point with band energies (24 atoms, 16 k-points, bands at 13 k-points): 1.9 min on 16 vCPUs (Intel Xeon).", "Together these used 4.3 vCPU-hours."]}}